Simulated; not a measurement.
{"formula": "Na3NdAc2Te6", "space_group": "C2/m", "property": "effective masses", "method": {"name": "r²SCAN+rVV10 without spin–orbit coupling or phonons, as the bare bands' conductivity masses, averaged over each edge's carriers at 300 K", "program": "Our DFT code and BoltzTraP2 26.3.1", "known_error": "We have no test with 4f electrons in the core, and in our tests against HSE06 with spin–orbit coupling, r²SCAN's mean masses were 8% off for the electrons of 12 semiconductors and 13% off for the holes of nine, which were mostly too light."}, "notes": ["A carrier's mass is the harmonic mean over directions.", "The distance to the next band is the least at one k-point, among the states within 0.1 eV of the edge.", "Spin–orbit coupling on its heavy atoms can change the masses markedly.", "Real 4f levels, which are left out, can lie within the gap, and then take the place of a band edge.", "Coordinates of k are in the reciprocal axes of the conventional cell.", "The remaining notes are on the crystal's structure and ground state.", "Nd is calculated as trivalent, with its 4f electrons held in the core, so their moment and levels are left out. Its PAW file is pslibrary's, regenerated with an added f projector that was set by agreement with VASP.", "The gap in r²SCAN+rVV10 is typically 20 to 30% too narrow, by our tests.", "With spin–orbit coupling a gap in r²SCAN+rVV10 is usually too narrow, so it needn't be nearer the real one than the gap without.", "The ground state's values with spin–orbit coupling are our DFT code's without it, plus the changes that VASP finds in r²SCAN, since our DFT code can't add it with our PAW files that hold 4f electrons in the core."], "caution": "The crystal's structure or ground state is in some doubt; see the notes after the results.", "values": {"electron_mass_mₑ": 0.47, "electron_masses_by_direction_mₑ": {"along b": 0.41, "at 23° from the normal to the ab plane": 0.46, "along [10−1]": 0.56}, "electron_density_of_states_mass_mₑ": 1.0, "effective_density_of_conduction_states_at_300_K_per_cm3": 2.7e+19, "conduction_bottom_at": "zone-boundary point k = (1, 0, 0)", "distance_to_the_next_conduction_band_eV": 0.33, "hole_mass_mₑ": 0.94, "hole_masses_by_direction_mₑ": {"at 20° from [10−1]": 0.47, "along b": 1.9, "at 21° from [101]": 1.9}, "hole_density_of_states_mass_mₑ": 2.2, "effective_density_of_valence_states_at_300_K_per_cm3": 8.4e+19, "valence_top_at": "near k = (0, 0.06, 0)", "distance_to_the_next_valence_band_eV": 0.01}, "structure": {"cell": {"a": 20.079, "b": 4.672, "c": 9.198, "beta": 101.85}, "sites": [["Na", "2a", 0, 0, 0], ["Na", "4i", 0.333, 0, 0.6668], ["Nd", "2c", 0, 0, 0.5], ["Ac", "4i", 0.3349, 0, 0.1705], ["Te", "4i", 0.1627, 0, 0.5746], ["Te", "4i", 0.1655, 0, 0.0859], ["Te", "4i", 0.4977, 0, 0.7384]], "relaxed_in": "r²SCAN+rVV10", "starting_structure": "a calculated one from the Alexandria database"}, "ground_state": {"method": "r²SCAN+rVV10", "program": "our DFT code", "energy_above_hull_meV_per_atom": 5, "magnetic_order_without_4f_moments": "none"}, "notes_on_the_results": {"notes": ["The remaining notes are on the crystal's structure and ground state.", "The ground state's band edges weren't searched for again with spin–orbit coupling, so its gap with that may be too wide."]}, "run_times": {"this_property": ["Our DFT code, r²SCAN+rVV10 single point with band energies, 6 runs (12 atoms, 25 k-points): from 26 s (bands at 46 k-points) to 1.7 min (bands at 320 k-points) on 16 vCPUs (Intel Xeon), summing to 7.1 min.", "Our DFT code, r²SCAN+rVV10 single point with band energies (12 atoms, 25 k-points, bands at 1 k-point): 55 s on 4 vCPUs (Intel Xeon).", "BoltzTraP2, band interpolation and Boltzmann transport (12 atoms, 6 bands, 811 irreducible k-points): 32 s on 4 vCPUs (AMD EPYC).", "Together these used 2.0 vCPU-hours."]}}